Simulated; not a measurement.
{"formula": "Nb2RhIrGe2", "space_group": "Pm", "property": "Mössbauer parameters", "of": {"nucleus": "193Ir"}, "method": {"name": "r²SCAN", "program": "dft", "known_error": "These runs use's own PAW data, which differ from the ground state's."}, "notes": ["Spin–orbit coupling is left out, which can move the gradients at and beside Ir. In our tests it moved some heavy elements' by next to nothing, and Bi's in Bi₂Se₃ by over half.", "The remaining notes are on the crystal's structure and ground state.", "In an intermetallic compound, boride, carbide or silicide of a transition metal, the gap in r²SCAN can be too wide as well as too narrow."], "structure": {"cell": {"a": 7.304, "b": 4.217, "c": 13.985, "beta": 100.03}, "sites": [["Nb", "1a", 0, 0, 0], ["Nb", "1a", 0.2487, 0, 0.7499], ["Nb", "1a", 0.4988, 0, 0.5003], ["Nb", "1a", 0.7496, 0, 0.2488], ["Nb", "1b", 0.0014, 0.5, 0.5005], ["Nb", "1b", 0.2494, 0.5, 0.2487], ["Nb", "1b", 0.5001, 0.5, 0.0007], ["Nb", "1b", 0.7515, 0.5, 0.7508], ["Rh", "1a", 0.1872, 0, 0.5628], ["Rh", "1a", 0.6876, 0, 0.0617], ["Rh", "1a", 0.9376, 0, 0.8131], ["Rh", "1b", 0.1868, 0.5, 0.0617], ["Ir", "1a", 0.4374, 0, 0.3122], ["Ir", "1b", 0.4376, 0.5, 0.813], ["Ir", "1b", 0.688, 0.5, 0.5628], ["Ir", "1b", 0.9373, 0.5, 0.3124], ["Ge", "1a", 0.1252, 0, 0.3756], ["Ge", "1a", 0.3744, 0, 0.1236], ["Ge", "1a", 0.6265, 0, 0.8756], ["Ge", "1a", 0.8766, 0, 0.626], ["Ge", "1b", 0.1237, 0.5, 0.8753], ["Ge", "1b", 0.3736, 0.5, 0.625], ["Ge", "1b", 0.6249, 0.5, 0.375], ["Ge", "1b", 0.8745, 0.5, 0.1236]], "relaxed_in": "r²SCAN", "starting_structure": "a calculated one from the Open Quantum Materials Database"}, "values": {"sites": {"Ir1": {"isomer_shift_mm_per_s": 1.3, "quadrupole_splitting_mm_per_s": 0.15, "Vzz_1e21_V_per_m2": 0.95, "asymmetry": 0.58, "Vzz_axis": "along its bonds to Ge and Nb"}, "Ir2": {"isomer_shift_mm_per_s": 1.32, "quadrupole_splitting_mm_per_s": -0.12, "Vzz_1e21_V_per_m2": -0.76, "asymmetry": 0.55, "Vzz_axis": "at 51° to its shortest bond (to Ge)"}, "Ir3": {"isomer_shift_mm_per_s": 1.29, "quadrupole_splitting_mm_per_s": -0.13, "Vzz_1e21_V_per_m2": -0.86, "asymmetry": 0.08, "Vzz_axis": "at 42° to its shortest bond (to Nb)"}, "Ir4": {"isomer_shift_mm_per_s": 1.29, "quadrupole_splitting_mm_per_s": 0.15, "Vzz_1e21_V_per_m2": 0.93, "asymmetry": 0.6, "Vzz_axis": "along its bonds to Ge and Nb"}}, "mean_isomer_shift_mm_per_s": 1.3}, "ground_state": {"method": "r²SCAN", "program": "dft", "energy_above_hull_meV_per_atom": 3, "magnetic_order": "none"}, "notes_on_the_results": {"notes": ["The parameters are for atoms at rest. Velocities are for the γ ray of 73 keV. The splitting has the sign of eQVzz, for the ground level's tabulated quadrupole moment Q of +751 mb (Stone, IAEA, INDC(NDS)-0833, 2021). A site's number counts its element's sites in the structure's order.", "By Löwdin's projections in the DFT code, Ir1's d orbitals hold 7.93 electrons, and dxy + dx²−y² − (dxz + dyz)/2 − dz² is +0.01, with z along the axis of Vzz; Ir3's d orbitals hold 7.92 electrons, and dxy + dx²−y² − (dxz + dyz)/2 − dz² is 0.00, with z along the axis of Vzz; Ir4's d orbitals hold 7.93 electrons, and dxy + dx²−y² − (dxz + dyz)/2 − dz² is +0.01, with z along the axis of Vzz. These counts move charge from anions to cations, so they compare only between sites with like neighbours, and to about 0.03 electron. A positive imbalance makes Vzz more positive, but uneven p orbitals, which aren't counted, often outweigh it.", "The isomer shift is against Ir metal, from the density at the nucleus by a straight line that is fitted to the measured shifts of 7 sites. So few sites make the known error itself unsure, and five of them are complex ions, which we calculated in salts of our own choice."]}, "run_times": {"this_property": ["r²SCAN single point with electric field gradients (24 atoms, 100 k-points): 1.7 min on 4 vCPUs (Intel Xeon).", "r²SCAN single point (24 atoms, 100 k-points): 61 s on 16 vCPUs (Intel Xeon).", "Together these used 23 vCPU-minutes."]}}